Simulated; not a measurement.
{"formula": "VFeIr6", "space_group": "P4/mmm", "property": "magnetocrystalline anisotropy and orbital moments", "method": {"name": "r²SCAN with spin–orbit coupling, in the projected form, by second variation, summed by tetrahedra", "program": "dft", "known_error": "On 20 ferromagnetic metals in our tests, given their measured structures and orders, it had the measured easy direction for 16 and the anisotropy constant within a factor of two for 10, but another order can reverse its sign. r²SCAN has no unique form for spins that can tilt. On 60 random magnets with small cells, in the DFT code but with smearing, older PAW data and coarser k-meshes, the spin–orbit part in its multicollinear form, which we trust less, differed from the projected form's by a median of 21%, and had the other sign for 6. In the projected form, second variation came within 10% of self-consistent runs for 56 of the 58 of those that had both."}, "notes": ["In the calculated order, spins are opposed in half of the Fe–Fe pairs at 3.81 Å and in all at 5.38 Å. The real crystal's pattern can be another.", "With so heavy an element, second variation can be a third off a self-consistent result.", "The anisotropy is for 0 K, and includes the dipolar energy. We haven't tested the orbital moments against measurements.", "An element's sites are numbered as they come in the structure.", "The remaining notes are on the crystal's structure and ground state.", "r²SCAN puts the magnetic metals Cr, Fe and Co too low in energy beside many of their compounds, so one that has been made can seem unstable, most of all where that element is among its competing phases.", "r²SCAN can give a metal moments that are too large, or that the real one lacks, and can choose the wrong order."], "values": {"anisotropy_constant_MJ_per_m3": 1.58, "anisotropy_energy_meV_per_magnetic_atom": 1.1, "easy_axis": "c", "hard_axis": "b", "direction_is_clear_of_the_k_point_error": true, "orbital_moments_μB": {"spins along c": {"Fe": 0.088, "Ir3": -0.005}, "spins along a": {"Fe": 0.085, "Ir3": -0.019}}}, "structure": {"cell": {"a": 3.806, "c": 7.628}, "sites": [["V", "1a", 0, 0, 0], ["Fe", "1b", 0, 0, 0.5], ["Ir", "1c", 0.5, 0.5, 0], ["Ir", "1d", 0.5, 0.5, 0.5], ["Ir", "4i", 0, 0.5, 0.2463]], "relaxed_in": "r²SCAN", "starting_structure": "a calculated one from the Alexandria database"}, "ground_state": {"method": "r²SCAN", "program": "dft", "energy_above_hull_meV_per_atom": 10, "magnetic_order": "antiferromagnetic"}, "notes_on_the_results": {"notes": ["Spin–orbit coupling is added to the collinear state by second variation. In r²SCAN the spin moments within atomic spheres are Fe ±3.30; Ir3 ±0.03 and 0.00 μB.", "The easiest direction is c. Spins along a cost 1.09 meV per magnetic atom more, and along b, the hardest, 2.69. The barrier between the first two is K = 1.58 MJ/m³, to within about 0.25 from the k-points and how they are summed. The order has less symmetry than the crystal, and this is for the domain whose spins are reversed by the shortest step along b and kept by that along a.", "In meV per magnetic atom, the energy along a less that along c is made of +0.77 from spin–orbit coupling in second variation with smearing, +0.34 from removing the smearing and −0.02 from the dipolar fields between the atoms (without a sample's shape). Half the change in each element's spin–orbit energy is V +0.00, Fe +0.20, Ir +0.23. That splits what two elements cause together equally between them, and would add up to the first part if second order were exact. Here the shares add up to +0.42, which is far from it, so they are at best a rough guide to which element causes the anisotropy.", "Orbital moments are means over a site's atoms, projected on orthogonalised (Löwdin) atomic orbitals, in second variation, and positive where parallel to the atom's spin.", "The dipolar part is summed over the spin density of the run without spin–orbit coupling. It leaves out each atom's field on itself, taking an atom to be all the points that lie nearest to it.", "In its projected form, r²SCAN sees the spin density only along the direction that is being tested, so a tilt of the spins away from that direction has no exchange field.", "The finest k-mesh has 6,750 points. The directions' energies are summed on it by tetrahedra, which have no smearing but converge more slowly with the k-mesh. The density, the spin and orbital moments and the elements' shares have a Gaussian smearing of 0.1 eV. The PAW data and the cutoff, of 627 eV, are the defaults of the DFT code."]}, "run_times": {"this_property": ["r²SCAN single point (16 atoms, 250 k-points, spin-polarised): 57 s on 8 vCPUs (Intel Xeon).", "NumPy and SciPy, dipolar sum over the spin density: 8 s on 8 vCPUs (Intel Xeon).", "r²SCAN single point with force-theorem magnetic anisotropy, continued from the converged state, 2 runs (16 atoms, 250 k-points, spin-polarised): 10 min (2,000-point k-mesh for the non-self-consistent bands) and 21 min (6,750-point k-mesh for the non-self-consistent bands) on 8 vCPUs (Intel Xeon).", "Together these used 4.3 vCPU-hours."]}}